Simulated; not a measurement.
{"formula": "Sc2Si2O7", "space_group": "C2/m", "property": "doping limits", "method": {"name": "r²SCAN supercells of the charged native defects, at one k-point, corrected for their size, and set against HSE06's band edges", "program": "VASP 6.6.1, with our DFT code for the band edges and the permittivity, and pydefect 0.10.1 for the correction", "known_error": "Where two crystals' limits differed by 0.75 eV or more, the one with the lower value had reached the higher measured carrier density in 26 of 26 p-type pairs, mostly against three oxides, and 36 of 47 n-type ones, and in wide gaps the limits can be too hopeful by 0.7 eV or more."}, "notes": ["The limits are from vacancies of Sc, Si and O; the vacancy of a whole Si₂O₇ ion; interstitial Sc, Si and O; the antisites O on Sc, O on Si, Sc on O, Si on O, Si on Sc and Sc on Si. Net charges are in brackets, with any spin. With its electrons paired, each is taken at its usual charges, or, if it has none, at growing charges of both signs, up to one that is too great for it, and beyond 4 only as far as its ions' full charges lead. Unpaired electrons are tried where one of those states has a level for them. A listed state needn't be the defect's stable one anywhere in the gap, and at a high charge may include carriers that the host traps beside it. No molecular ion was calculated as an interstitial. The supercell has 88 atoms, and its images lie 10.2 Å apart. There, at one mean-value k-point, away from Γ, VASP relaxed 114 defect structures with PBEsol, and then, with r²SCAN, each defect's best at each charge that it held. A relaxation stops, often at its first step in the second functional, once it is predicted to gain under 4 meV more in the first or 8 meV in the second, and that gain is counted. One that runs out of steps may have up to 50 meV left. The size correction (after Kumagai and Oba) uses a static permittivity of 8.6 to 11.3 by axis.", "A limit is the Fermi level at which the first of these native defects costs nothing, and says nothing of whether a dopant dissolves or is shallow.", "The remaining notes are on the crystal's structure and ground state.", "The gap in r²SCAN is typically 20 to 30% too narrow, by our tests."], "caution": "Some of these results are doubtful; see the notes after them.", "values": {"host_band_gap_eV": 6.39, "p_type_limit_above_valence_band_eV": 1.57, "n_type_limit_below_conduction_band_eV": 0.45, "growth_for_these_limits": "the best for each doping", "are_only_lower_bounds": true}, "structure": {"cell": {"a": 6.514, "b": 8.5, "c": 4.688, "beta": 102.81}, "sites": [["Sc", "4g", 0, 0.3097, 0], ["Si", "4i", 0.2239, 0, 0.408], ["O", "2c", 0, 0, 0.5], ["O", "4i", 0.3939, 0, 0.7204], ["O", "8j", 0.2359, 0.1575, 0.2131]], "relaxed_in": "r²SCAN", "starting_structure": "a measured one from the Crystallography Open Database"}, "ground_state": {"method": "r²SCAN", "program": "our DFT code", "energy_above_hull_meV_per_atom": 0, "magnetic_order": "none"}, "notes_on_the_results": {"notes": ["Aligned by the mean electrostatic potential, HSE06's valence-band top lies 0.80 eV below r²SCAN's, and its conduction-band bottom 0.61 eV above r²SCAN's, whose gap is 4.98 eV with the supercell's settings. The chemical potentials are bounded by the crystal's competing phases, calculated in our DFT code with r²SCAN at 0 K, and by O₂ at 1000 K and 1 bar, with free energies from CODATA and the NIST-JANAF tables. Any lower form of its own formula is ignored.", "p-type limit: 1.57 eV, counted from the valence-band top into the gap. With the Fermi level there, the O vacancy (2+) costs nothing. This is in the growth that favours p-type doping most, with chemical potentials, counted from the elements at 0 K, of −7.99 eV for Sc, −7.08 eV for Si and −1.10 eV for O, in equilibrium with O₂ gas at 1000 K and 1 bar and solid Sc₂O₃ from the Materials Project.", "In that growth, with the Fermi level at the valence-band top, the formation energies, in the order in which the donors would pin it, are −3.15 eV for the O vacancy (2+), −2.85 eV for interstitial Sc (3+), −4.04 eV for Sc on O (5+), −4.36 eV for the Si₂O₇ vacancy (6+), −2.43 eV for interstitial Si (4+), −2.94 eV for Si on O (6+), −3.09 eV for the Si₂O₇ vacancy (7+, spin 1/2), −1.00 eV for Sc on O (4+, spin 1/2), −0.68 eV for the Si₂O₇ vacancy (5+, spin 1/2), 0.00 eV for Si on O (5+, spin 1/2), 0.61 eV for interstitial Sc (2+, spin 1/2), 1.24 eV for Si on O (4+), 0.32 eV for Si on Sc (+), 1.29 eV for interstitial Si (3+, spin 1/2), 2.29 eV for Sc on O (3+), 5.17 eV for Si on O (3+, spin 1/2), 5.53 eV for O on Si (2+), 5.66 eV for Sc on O (2+, spin 1/2), 6.88 eV for O on Sc (2+, spin 3/2), 8.44 eV for Si on O (2+), 7.10 eV for O on Si (+, spin 1/2), 7.63 eV for O on Sc (+, spin 1), 10.19 eV for Sc on O (+) and 12.59 eV for Si on O (+, spin 1/2). Where a defect costs more at a greater charge, by these energies it never takes that charge with the Fermi level in the gap. Around the O vacancy (2+), its 2 nearest Si (at first 1.61 Å away) move about 0.7 Å outwards.", "n-type limit: 0.45 eV, counted from the conduction-band bottom into the gap. With the Fermi level there, interstitial O (2−) costs nothing. This is in the growth that favours n-type doping most, with chemical potentials, counted from the elements at 0 K, of −2.68 eV for Sc, 0.00 eV for Si and −4.64 eV for O, in equilibrium with elemental Si and solid Sc₂O₃ from the Materials Project.", "In that growth, with the Fermi level at the conduction-band bottom, the formation energies, in the order in which the acceptors would pin it, are −0.89 eV for interstitial O (2−), −0.90 eV for the Sc vacancy (3−), 0.51 eV for the Si vacancy (4−), 0.23 eV for Sc on Si (−), 1.81 eV for O on Sc (5−), 2.98 eV for O on Si (6−), 2.43 eV for Si on O (3−, spin 1/2), 3.31 eV for O on Sc (4−, spin 1/2), 4.64 eV for O on Si (5−, spin 1/2), 4.46 eV for Si on O (4−), 2.42 eV for Si on O (2−), 3.79 eV for the Si vacancy (3−, spin 1/2), 3.37 eV for the Sc vacancy (2−, spin 1/2), 7.09 eV for O on Si (4−), 5.60 eV for O on Sc (3−), 7.70 eV for Sc on O (3−), 8.15 eV for O on Si (3−, spin 1/2), 3.28 eV for interstitial O (−, spin 1/2), 7.41 eV for Sc on O (2−, spin 1/2), 4.07 eV for Si on O (−, spin 1/2), 8.56 eV for O on Sc (2−, spin 1/2), 11.59 eV for O on Si (2−), 6.41 eV for Sc on O (−), 12.59 eV for O on Sc (−) and 15.03 eV for O on Si (−, spin 1/2). Where a defect costs more at a greater charge, by these energies it never takes that charge with the Fermi level in the gap. Interstitial O (2−) has 2 Si at 1.74 to 1.77 Å and 1 Sc at 2.52 Å, and one O atom has moved 1.1 Å away from it.", "HSE06 often falls short in a gap this wide. DD-RSH-CAM, a hybrid whose exact exchange follows the crystal's screening in r²SCAN, puts the band edges 8.7 eV apart, by our DFT code and without spin–orbit coupling. In oxides that is often 0.5 eV or more too wide. With its edges in place of HSE06's, the same defects would give a p-type limit of 2.86 eV and an n-type limit of 1.48 eV. That can't be trusted across so large a difference, but the limits from HSE06 are probably too hopeful.", "O on Sc (3+), O on Si (4+) and O on Si (3+) are left out, since each doesn't hold that charge here, and takes electrons from the valence band or from distant atoms. Whether a defect holds a charge was tested only in PBEsol or r²SCAN, so a state that is left out might be held with the Fermi level between r²SCAN's band edge and HSE06's. One of the runs for O on Sc (5−) gave no usable energy, so a cheaper form may have been missed. A hole or an electron in a wide orbital that is made of a band's own states is taken to move with that band's edge from r²SCAN to HSE06. The formation energies above include that change, which is 0.80 eV for the Si₂O₇ vacancy (7+, spin 1/2).", "A self-trapped electron in the perfect crystal, which isn't counted here, costs nothing with the Fermi level 0.48 eV below the conduction-band bottom, so by this method it pins the Fermi level there first."]}, "run_times": {"this_property": ["Our DFT code, r²SCAN single point (11 atoms, 80 k-points): 6 s on 4 vCPUs (AMD EPYC).", "Our DFT code, HSE06 single point with band energies (11 atoms, 48 k-points, bands at 2 k-points): 16 s on 16 vCPUs (AMD EPYC).", "Our DFT code, r²SCAN single point with band energies (11 atoms, 144 k-points, bands at 4 k-points): 8 s on 4 vCPUs (AMD EPYC).", "Our DFT code, r²SCAN DFPT Γ-point phonons, permittivity and Born charges with their ground state (11 atoms, 80 k-points, further k-points of its own for the field's response): 67 s on 16 vCPUs (Intel Xeon).", "pydefect, finite-size charge corrections, 164 runs: 2 to 4 s each on 4 vCPUs (AMD EPYC), summing to 7.4 min.", "Our DFT code, r²SCAN DFPT permittivity and Born charges with their ground state (11 atoms, 80 k-points, further k-points of its own for the field's response): 6 s on 16 vCPUs (AMD EPYC).", "Our DFT code, RPA@r²SCAN dielectric matrix at one q-point with its ground state (11 atoms, 5 k-points, 1,136 empty bands, 150 eV screening cutoff): 10 s on 16 vCPUs (AMD EPYC).", "Our DFT code, DD-RSH-CAM single point (11 atoms, 48 k-points): 16 s on 16 vCPUs (AMD EPYC).", "Our DFT code, DD-RSH-CAM's screened stand-in single point with band energies (11 atoms, 48 k-points, bands at 2 k-points): 38 s on 16 vCPUs (AMD EPYC).", "Its runs, timed or not, include those on the perfect crystal, and any on an element, but not those behind its hull of competing phases."]}}